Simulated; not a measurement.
{"formula": "TlU(PO4)2", "space_group": "P-3m1", "property": "magnetic ground state among collinear orders", "method": {"name": "r²SCAN+U (U = 1 eV on uranium)", "program": "dft", "known_error": "On oxides and halides of Ce and uranium we have tested it on only two measured magnets, which are too few to give its error."}, "notes": ["The moments are spins alone, and a site's is that within a sphere whose radius is about 0.4 of its atom's shortest bond.", "The values with spin–orbit coupling rest on a further run, with no atom moved and the spins started along c. All the others leave it out. A small change in an actinide's spin doesn't show that the coupling matters little.", "The moments on uranium are the spins alone, without the orbital moment, which opposes the spin and is usually as large or larger. The real moments on uranium, and their order, may be quite different, or they may vanish.", "In our tests on UO₂, CeO₂ and CeF₃, the gap in r²SCAN+U was about 1 to 3 eV too narrow (against the measured gaps in Chen and Kaltsoyannis, J. Phys. Chem. C 126, 11426, 2022; Lukens et al., Chemical Science, 2023; and Itoh et al., Journal of Luminescence, 2009).", "With spin–orbit coupling a gap in r²SCAN+U is usually too narrow, so it needn't be nearer the real one than the gap without."], "caution": "Some of these results are doubtful; see the notes after them.", "values": {"magnetic_order": "ferromagnetic", "kind_of_order_is_decided_in_this_method": false, "net_moment_μB_per_formula_unit": 1.0, "magnetisation_T": 0.055, "site_moments_μB": {"U": 0.89}, "with_spin_orbit": {"sizes_of_spin_moments_μB": {"U": 0.82}, "net_spin_moment_μB_per_formula_unit": 0.93}, "without_it_on_the_same_k_points": {"sizes_of_spin_moments_μB": {"U": 0.89}, "net_spin_moment_μB_per_formula_unit": 1.0}, "list_of_orders": [{"order": "spins opposed in 2/3 of the U–U pairs at 5.45 Å and all at 8.17 Å", "energy_meV_per_magnetic_atom": -0.3}, {"order": "spins opposed in 2/3 of the U–U pairs at 5.45 Å and none at 8.17 Å", "energy_meV_per_magnetic_atom": -0.2}, {"order": "spins opposed in none of the U–U pairs at 5.45 Å and all at 8.17 Å", "energy_meV_per_magnetic_atom": 0.0}, {"order": "parallel spins", "energy_meV_per_magnetic_atom": 0}]}, "structure": {"cell": {"a": 5.453, "c": 8.173}, "sites": [["Tl", "1a", 0, 0, 0], ["U", "1b", 0, 0, 0.5], ["P", "2d", "1/3", "2/3", 0.2678], ["O", "2d", "1/3", "2/3", 0.0871], ["O", "6i", 0.1815, 0.8185, 0.3437]], "relaxed_in": "r²SCAN+U (U = 1 eV on uranium)", "starting_structure": "a guess, made by putting other elements into another crystal's structure, and relaxing or resizing it with learned potentials"}, "ground_state": {"method": "r²SCAN+U", "program": "dft", "energy_above_hull_meV_per_atom": 15}, "notes_on_the_results": {"notes": ["By their coarse meshes of k-points, the list's energies can be several meV off.", "The lowest orders that were compared lie within 1 meV per magnetic atom of each other, so in this method the crystal would order only below about 10 K, if at all, unless other pairs of spins couple more strongly.", "The magnetic order is undecided, since the lowest states are too close to rank with confidence. One of them has opposed spins and no net moment, and the values are for another.", "No state is clearly lower than this one, of those found from five collinear starts. The list's distances and energies, per U, are from rougher runs with fewer k-points, on the structure relaxed from parallel spins. With the full k-points, and relaxed only where that promised a gain, the best other state lies 0.2 meV per U lower. That is so slight that parallel spins are shown by convention. The gap depends on the order: in r²SCAN+U and on the same k-points, another state, with opposed spins and no net moment, has a gap that is 0.07 eV wider. The list leaves out the state without moments, which lies at +901.", "The electrons with a U may settle in several states, and this is the lowest that a search found in this cell."]}}